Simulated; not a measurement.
{"title": "On LiF(100), one Li atom takes 1 I in exchange for the surface's halide", "sort": "ligand exchange", "process": "A model of a step in thermal atomic layer etching. Materials and reagents are varied systematically, so this pair needn't be a known or workable etch.", "surface": "LiF(100). The reacting atom is one of the top Li atoms, chosen for its low coordination. It starts with 5 F as neighbours, of which no F is terminal.", "notation": "Each energy is that of its equation's right side less the left, so it's negative where energy is released. What isn't in square brackets is a gas.", "series": [{"series": "On fluorides and fluorinated surfaces, a metal atom takes 1 I in exchange for the surface's halide", "what_changes": "the surface", "here": "LiF(100)"}, {"series": "On LiF(100), one Li atom takes 1 of an anionic ligand in exchange for the surface's halide", "what_changes": "the ligand", "here": "I"}, {"series": "On fluorides and fluorinated surfaces, a metal atom takes as many I as its valence", "what_changes": "the surface", "here": "LiF(100)"}], "method": {"slab": "The slab was cut from the crystal, at r²SCAN+rVV10's lattice, as a stoichiometric and nonpolar one whose ending the learned potential PET-MAD chose. Both its sides were relaxed in r²SCAN+rVV10 before its lowest atoms were held. For this record DFT relaxed all but the 60 held atoms of the slab's 150 (Li₇₅F₇₅), in a periodic cell of 11.58 by 11.58 Å at 118° (1.18 nm²) that is 27.5 Å high.", "dft": "Plane-wave PAW DFT in our DFT code, with a cutoff of 570 eV (around which the plane waves fade out), the Γ point alone, Gaussian smearing of 0.02 eV and a dipole correction. Each gas is one molecule in a box, at the same cutoff. Structures were converged on r²SCAN+rVV10's own forces, to 0.03 eV/Å unless a doubt says otherwise, by our optimiser, in which a learned potential only chooses the next point. Each energy is then a single point with a search for lower electronic states, magnetic ones included. The values in HSE06-D3(BJ), rev-vdW-DF2, RPBE and ωB97M-V are such single points on r²SCAN+rVV10's structures, and not those methods' own minima or saddles. RPBE has no dispersion term, so can put a state that dispersion binds, as it does a large adsorbed molecule, far too high.", "search": "Each changed surface was searched with the potential PET-MAD-S 1.6, learned from r²SCAN without spin, with D3(BJ) added, in 144 to 480 relaxations from random starts, short hot dynamics, ligands placed anew and hops of anions. Only forms in which every ligand is whole and bonded to the reacting atom, and no other metal atom has moved by over 1.6 Å, were counted. Those counts include a deeper search, from new starts and with more moves of anions, for the surface without its Li atom and 1 F. The vacancy was also searched without the limit on moves, which gained 0.1 eV at most. Molecules' shapes and spins were searched with the learned potential OrbMol-v2. DFT relaxed the lowest one or few of each, and its own lowest is given. A lower form may exist.", "crystal": "The bulk crystal is LiF in the space group Fm-3m, relaxed in r²SCAN+rVV10, with a 9×9×9 mesh of k-points."}, "known_errors": ["This sort missed our check against the temperatures at which chlorosilanes and TiCl₄ begin to etch fluoride powders, which tests only an order. Over 17 cases, the energy of an atom's whole removal from one flat face in r²SCAN+rVV10 put 28 of 38 like pairs (74%) in the measured order, where the mark was 75% and chance gives 50%. Those cases rest on seven slabs, and no other ligand or sort of surface was tested.", "A search with twice the effort and another seed led DFT to a form of one of the changed surfaces over 0.1 eV lower in 11 of 46 repeated cases (by up to 1.33 eV). Those repeats were made without any deeper search. On halides, slabs with 1.5 to 2.1 times the atoms changed 12 cases' energies by 0.076 eV on average (2.1% of their mean size), and by at most 0.22. VASP, on the same structures and where it found the same total moments, changed 26 cases' energies by 0.035 eV on average (1.3% of their mean size), and by at most 0.18. A finer k-mesh changed 24 cases' energies by 0.007 eV on average (0.2% of their mean size), and by at most 0.08.", "With two or more ligands on the atom, one search alone can miss a far lower form. ", "Molecules and crystals passed our check of the changes between like cases, against measured or tabulated enthalpies, which include the vibrations that these energies lack. r²SCAN+rVV10's mean errors, with their shares of the enthalpies' mean size, were 0.17 eV (5%) for 19 sublimations of halides, 0.10 eV (9%) for 13 gaseous dimers and adducts, 0.31 eV (33%) for 9 gas reactions that each exchange two to four F for Cl (half of it from InF₃ alone) and 0.33 eV (35%) for 4 reactions that form gaseous acetylacetonates. In the first two groups its values mostly lie above the enthalpies. On r²SCAN+rVV10's structures the four shares were 4, 8, 50 and 52% in HSE06-D3(BJ); 11, 10, 39 and 46% in rev-vdW-DF2; 43, 42, 41 and 53% in RPBE; 4, 5, 35 and 24% in ωB97M-V.", "Energies are electronic ones, extrapolated to no smearing, with no zero-point, thermal or entropy terms and no spin–orbit coupling. They hold for this slab and coverage, and the slab's size wasn't varied for this case.", "These are differences between minima. No barrier was calculated, nor any decomposition of the ligands, and each gas is the one written molecule, though some would condense or form larger ones."], "values": [{"quantity": "energy to take up the last ligand from its acid", "definition": "[the starting surface] + HI → [the surface with 1 I on its Li atom and 1 F fewer] + HF", "eV": {"r²SCAN+rVV10": 0.48, "HSE06-D3(BJ)": 0.12, "rev-vdW-DF2": 0.57, "RPBE": 0.63, "ωB97M-V": 0.41}, "agreement": "The 4 methods with dispersion agree on the sign, and span 0.45 eV, or 94% of r²SCAN+rVV10's value. RPBE, without dispersion, has the same sign as r²SCAN+rVV10."}, {"quantity": "energy for the atom to leave with its ligands", "definition": "[the surface with 1 I on its Li atom and 1 F fewer] → [the surface without its Li atom and 1 F] + LiI", "eV": {"r²SCAN+rVV10": 3.16, "HSE06-D3(BJ)": 3.52, "rev-vdW-DF2": 2.86, "RPBE": 2.2, "ωB97M-V": 3.14}, "agreement": "The 4 methods with dispersion agree on the sign, and span 0.66 eV, or 21% of r²SCAN+rVV10's value. RPBE, without dispersion, has the same sign as r²SCAN+rVV10."}, {"quantity": "energy for the atom to leave as its plain halide", "definition": "[the starting surface] → [the surface without its Li atom and 1 F] + LiF", "eV": {"r²SCAN+rVV10": 4.18, "HSE06-D3(BJ)": 4.22, "rev-vdW-DF2": 3.79, "RPBE": 3.25, "ωB97M-V": 4.07}, "agreement": "The 4 methods with dispersion agree on the sign, and span 0.43 eV, or 10% of r²SCAN+rVV10's value. RPBE, without dispersion, has the same sign as r²SCAN+rVV10."}, {"quantity": "energy of the whole removal from this site", "definition": "[the starting surface] + HI → [the surface without its Li atom and 1 F] + LiI + HF", "eV": {"r²SCAN+rVV10": 3.64, "HSE06-D3(BJ)": 3.64, "rev-vdW-DF2": 3.43, "RPBE": 2.83, "ωB97M-V": 3.56}, "agreement": "The 4 methods with dispersion agree on the sign, and span 0.21 eV, or 6% of r²SCAN+rVV10's value. RPBE, without dispersion, has the same sign as r²SCAN+rVV10."}, {"quantity": "energy of the whole removal from the bulk crystal", "definition": "[one Li atom's share of the bulk crystal] + HI → LiI + HF", "eV": {"r²SCAN+rVV10": 2.48, "HSE06-D3(BJ)": 2.54, "rev-vdW-DF2": 2.37, "RPBE": 1.91, "ωB97M-V": 2.42}, "agreement": "The 4 methods with dispersion agree on the sign, and span 0.17 eV, or 7% of r²SCAN+rVV10's value. RPBE, without dispersion, has the same sign as r²SCAN+rVV10."}, {"quantity": "energy to take up the last ligand from another reagent", "definition": "[the starting surface] + SiI₄ → [the surface with 1 I on its Li atom and 1 F fewer] + SiFI₃", "eV": {"r²SCAN+rVV10": -0.09, "HSE06-D3(BJ)": -0.25, "rev-vdW-DF2": 0.07, "RPBE": 0.14, "ωB97M-V": -0.16}, "agreement": "The 4 methods with dispersion disagree on the sign, and span 0.32 eV. RPBE, without dispersion, has the opposite sign to r²SCAN+rVV10."}, {"quantity": "energy of the whole removal from this site by that reagent", "definition": "[the starting surface] + SiI₄ → [the surface without its Li atom and 1 F] + LiI + SiFI₃", "eV": {"r²SCAN+rVV10": 3.07, "HSE06-D3(BJ)": 3.27, "rev-vdW-DF2": 2.93, "RPBE": 2.35, "ωB97M-V": 2.98}, "agreement": "The 4 methods with dispersion agree on the sign, and span 0.34 eV, or 11% of r²SCAN+rVV10's value. RPBE, without dispersion, has the same sign as r²SCAN+rVV10."}], "states": {"about": "All of these are r²SCAN+rVV10's, unless a key names another method. An atom's number is its place in the cell, and a bonded neighbour is any atom within about 1.3 times the sum of the covalent radii. A slab's gap and edges are those of the whole thin slab at its k-points, surface states and underside included, so they aren't the material's own. Where a molecule has no bound empty level, its LUMO is a state of its box. The dipole is the whole cell's, and is positive where its positive end is on top. Numbers differ from state to state. Positions are those of the reacting atom, its ligands and their bonded neighbours, or of the atoms around a vacancy, with the vacuum along +z.", "each": [{"state": "the starting surface", "formula": "Li₇₅F₇₅", "bonded_neighbours_Å": {"Li52": "F110 1.95, F129 1.99, F124 1.99, F122 1.99, F123 1.99"}, "bonds_that_tie_it_to_the_surface_Å": {"Li52": [1.95, 1.99, 1.99, 1.99, 1.99]}, "bader_charges_e": {"Li52": 0.92}, "gap_eV": {"r²SCAN+rVV10": 7.77, "HSE06-D3(BJ)": 8.75}, "band_edges_from_the_vacuum_eV": {"r²SCAN+rVV10": {"highest_filled": -8.18, "lowest_empty": -0.41}, "HSE06-D3(BJ)": {"highest_filled": -9.27, "lowest_empty": -0.53}}, "dipole_e_Å": -0.02, "positions_Å": "Li52 5.80 5.79 13.93; F110 5.79 5.79 11.98; F122 6.81 7.50 13.99; F123 4.77 4.09 13.99; F124 7.50 4.77 13.99; F129 4.09 6.81 13.99"}, {"state": "the surface with 1 I on its Li atom and 1 F fewer", "formula": "Li₇₅IF₇₄", "bonded_neighbours_Å": {"Li52": "F122 1.86, F123 2.02, F128 2.03, F110 2.03, I150 2.81"}, "bonds_that_tie_it_to_the_surface_Å": {"Li52": [1.86, 2.02, 2.03, 2.03]}, "ligands'_bonds_to_metal_atoms_Å": ["I: I150–Li52 2.81, I150–Li53 2.81, I150–Li56 2.81, I150–Li62 2.81"], "rise_from_its_starting_place_Å": 0.12, "bader_charges_e": {"Li52": 0.91, "I150": -0.85}, "gap_eV": {"r²SCAN+rVV10": 5.19, "HSE06-D3(BJ)": 5.52}, "band_edges_from_the_vacuum_eV": {"r²SCAN+rVV10": {"highest_filled": -6.43, "lowest_empty": -1.24}, "HSE06-D3(BJ)": {"highest_filled": -6.87, "lowest_empty": -1.35}}, "dipole_e_Å": -0.56, "positions_Å": "Li52 5.88 5.94 14.06; Li53 6.62 2.98 14.05; Li56 3.66 2.24 14.06; Li62 2.92 5.20 14.05; F110 5.77 5.76 12.04; F122 6.84 7.53 13.99; F123 7.54 4.78 13.95; F128 4.08 6.86 13.95; I150 4.77 4.09 15.86"}, {"state": "HI", "formula": "HI", "bonded_neighbours_Å": {"H1": "I2 1.61"}, "bader_charges_e": {"H1": -0.06, "I2": 0.06}}, {"state": "HF", "formula": "HF", "bonded_neighbours_Å": {"H1": "F2 0.92"}, "bader_charges_e": {"H1": 0.72, "F2": -0.72}}, {"state": "the surface without its Li atom and 1 F", "formula": "Li₇₄F₇₄", "other_starts_relaxed_by_dft_lie_higher_by_eV": [0.29, 0.37], "bonded_neighbours_Å": {"F109": "Li59 1.89, Li22 1.92, Li50 1.93, Li53 1.93, Li51 1.97", "F123": "Li46 1.85, Li73 1.90, Li52 1.90, Li51 1.93", "F121": "Li57 1.85, Li74 1.89, Li73 1.93, Li50 1.95", "F122": "Li61 1.85, Li55 1.89, Li52 1.93, Li53 1.96", "Li59": "F92 1.85, F109 1.89, F112 1.97, F111 1.97, F113 2.01", "Li57": "F130 1.83, F121 1.85, F111 1.93, F126 1.95", "Li61": "F129 1.83, F122 1.85, F112 1.93, F127 1.94", "Li60": "F132 1.81, F127 1.90, F126 1.90, F113 1.91"}, "gap_eV": {"r²SCAN+rVV10": 7.39, "HSE06-D3(BJ)": 8.46}, "dipole_e_Å": -0.04, "positions_Å": "Li57 5.30 8.70 13.92; Li59 4.14 6.78 11.80; Li60 2.19 7.95 13.91; Li61 3.00 4.86 13.92; F109 5.76 5.81 11.91; F121 6.83 7.66 14.01; F122 4.63 3.99 14.01; F123 7.63 4.69 14.00"}, {"state": "LiI", "formula": "LiI", "bonded_neighbours_Å": {"Li1": "I2 2.41"}, "bader_charges_e": {"Li1": 0.92, "I2": -0.92}, "homo_lumo_gap_eV": {"r²SCAN+rVV10": 4.37, "HSE06-D3(BJ)": 4.22}, "positions_Å": "Li1 7.67 8.92 8.70; I2 8.33 7.07 7.31"}, {"state": "LiF", "formula": "LiF", "bonded_neighbours_Å": {"Li1": "F2 1.57"}, "bader_charges_e": {"Li1": 0.93, "F2": -0.93}}, {"state": "SiI₄", "formula": "SiI₄", "bonded_neighbours_Å": {"Si1": "I5 2.44, I3 2.44, I2 2.44, I4 2.44"}, "bader_charges_e": {"Si1": 2.04, "I5": -0.51}}, {"state": "SiFI₃", "formula": "SiI₃F", "bonded_neighbours_Å": {"Si1": "F2 1.58, I5 2.42, I3 2.42, I4 2.42"}, "bader_charges_e": {"Si1": 2.5, "F2": -0.87, "I5": -0.54}}]}, "run_times": ["r²SCAN+rVV10 relaxation in our DFT code, with the learned potential PET-MAD choosing the steps, 8 runs (148 to 150 atoms): 31 to 65 s each on 16 vCPUs (AMD EPYC).", "r²SCAN+rVV10 single point in our DFT code, with a search for lower electronic states, 8 runs (148 to 150 atoms): 37 to 57 s each on 16 vCPUs (AMD EPYC).", "search for low forms with the learned potential PET-MAD and D3(BJ), 5 runs (148 to 150 atoms): 1,243 to 4,570 s each on 16 vCPUs (AMD EPYC, Intel Xeon).", "search for low forms with the learned potential PET-MAD and D3(BJ) (150 atoms): 2,398 s on 32 vCPUs (AMD EPYC).", "rev-vdW-DF2 single point in our DFT code, with a search for lower electronic states, 4 runs (148 to 150 atoms): 28 to 34 s each on 16 vCPUs (AMD EPYC).", "RPBE single point in our DFT code, with a search for lower electronic states, 4 runs (148 to 150 atoms): 17 to 27 s each on 16 vCPUs (AMD EPYC).", "HSE06-D3(BJ) single point in our DFT code, with a search for lower electronic states, 4 runs (148 to 150 atoms): 11 to 21 s each on one H200.", "ωB97M-V single point in our DFT code, with a search for lower electronic states, 4 runs (148 to 150 atoms): 18 to 25 s each on one H200.", "search for a molecule's low forms with the learned potential OrbMol-v2, 6 runs (2 to 5 atoms): 9 to 16 s each on 8 vCPUs (AMD EPYC, Intel Xeon).", "r²SCAN+rVV10 relaxation of a molecule in our DFT code, with the learned potential OrbMol-v2 choosing the steps, 6 runs (2 to 5 atoms): 12 to 18 s each on 16 vCPUs (AMD EPYC).", "r²SCAN+rVV10 single point of a molecule in our DFT code, with a search for lower electronic states, 6 runs (2 to 5 atoms): 32 to 56 s each on 8 vCPUs (AMD EPYC).", "rev-vdW-DF2 single point of a molecule in our DFT code, with a search for lower electronic states, 6 runs (2 to 5 atoms): 18 to 25 s each on 8 vCPUs (AMD EPYC).", "RPBE single point of a molecule in our DFT code, with a search for lower electronic states, 6 runs (2 to 5 atoms): 9 to 13 s each on 8 vCPUs (AMD EPYC).", "HSE06-D3(BJ) single point of a molecule in our DFT code, with a search for lower electronic states, 4 runs (2 atoms): 18 to 28 s each on 8 vCPUs (AMD EPYC).", "ωB97M-V single point of a molecule in our DFT code, with a search for lower electronic states, 4 runs (2 atoms): 49 to 90 s each on 8 vCPUs (AMD EPYC).", "HSE06-D3(BJ) single point of a molecule in our DFT code, with a search for lower electronic states, 2 runs (5 atoms): 11 to 17 s each on one H200.", "ωB97M-V single point of a molecule in our DFT code, with a search for lower electronic states, 2 runs (5 atoms): 18 to 20 s each on one H200.", "r²SCAN+rVV10 single point of the bulk crystal in our DFT code, with a search for lower electronic states (2 atoms): 3 s on 16 vCPUs (AMD EPYC).", "rev-vdW-DF2 single point of the bulk crystal in our DFT code, with a search for lower electronic states (2 atoms): 4 s on 16 vCPUs (AMD EPYC).", "RPBE single point of the bulk crystal in our DFT code, with a search for lower electronic states (2 atoms): 3 s on 16 vCPUs (AMD EPYC).", "HSE06-D3(BJ) single point of the bulk crystal in our DFT code, with a search for lower electronic states (2 atoms): 16 s on 16 vCPUs (AMD EPYC).", "ωB97M-V single point of the bulk crystal in our DFT code, with a search for lower electronic states (2 atoms): 17 s on one H200."]}